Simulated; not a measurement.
{"material": "amorphous As₄₆Si₂₁Se₃₃", "family": "infrared chalcogenide glasses", "design": {"base": "As", "second": "Si", "second_percent": 21, "third": "Se", "third_percent": 33, "fourth": null, "fourth_percent": 0}, "nominal_atomic_percent": {"As": 46.0, "Se": 33.0, "Si": 21.0}, "method": "One cell of this glass, which learned potentials quenched from the melt and DFT then relaxed. One cell's values scatter about the glass's. The melts were cooled under a load, which was chosen to bring six trial glasses near their measured densities. So fast a quench leaves more disorder than a real glass has, and the composition may really crystallise or unmix. VASP then calculated the cells in r²SCAN+rVV10 at one k-point, without spin. A learned potential proposes how the ions follow a strain or a field, and directions in which it slides are pinned. That can leave one cell's modulus a fifth too high. The moduli are Voigt's averages, an upper bound. Neighbours are counted within 0.4 Å of the sum of their covalent radii but not across four-membered rings, and their means are over the atoms. The mean bond length averages each kind of bond's median. The formation energy is from the elements' crystals and molecules, with no correction. The electrons' responses are plain r²SCAN's. The spectrum is of independent electrons on a finer mesh, with the empty bands raised by HSE06's shift. Tauc's line is fitted where α is 100,000 to 400,000 per cm. The index is at 1550 nm, from that spectrum alone. The index leaves out the defects' absorption, below the Tauc gap or under 0.25 eV in r²SCAN. A nearly gapless cell's index can be a fifth from the others'.", "check_against_measurements": {"summary": "Against measurements on chalcogenide films and glasses, this method's mean error, and its root-mean-square error in a change, were: density 3% low and 4% (32 cases, and 1 with no value); Young's modulus 14% low and 20% (32 cases); index 7% high and 11% (18 cases); dielectric constant κ 4% high and 24% (8 cases, and 2 with no value); Tauc gap 22% low and 29% (27 cases). Over amorphous materials of all sorts, they were 1% high and 2% for 50 bond lengths, and 1% high and 13% for 53 coordination numbers. Between like materials the Tauc gap did no better than predicting no change. There were too few cases to judge dielectric constant κ. No formation energy or thermal conductivity was compared.", "properties": {"density": {"bar": "met", "least_change_taken_as_resolved": "10%"}, "Young's modulus": {"bar": "missed, with an error in a change of 20%, against a bar of 13% and 44% for predicting no change", "least_change_taken_as_resolved": "22%"}, "refractive index": {"bar": "missed, with an error in a change of 11%, against a bar of 3.5% and 22% for predicting no change", "least_change_taken_as_resolved": "13%"}, "mean bond length": {"bar": "missed, with an error in a change of 2.7% among films, against a bar of 2% and 22% for predicting no change", "least_change_taken_as_resolved": "4%"}, "mean coordination number": {"bar": "missed, with an error in a change of 13% (15% among films), against a bar of 10% and 69% for predicting no change", "least_change_taken_as_resolved": "17%"}}, "failed": {"Tauc gap, between like materials": "an error in a change of 29%, against a bar of 9% and 24% for predicting no change"}}, "atoms_in_the_cell": {"As": 46, "Se": 33, "Si": 21}, "density_g_per_cm3": 3.702, "youngs_modulus_gpa": 17.116, "mean_coordination": 2.88, "mean_bond_length_angstrom": 2.394, "formation_energy_ev_per_atom": -0.11, "static_dielectric_constant": 7.601, "refractive_index": 2.624, "tauc_gap_ev": 1.801, "bulk_modulus_gpa": 12.817, "shear_modulus_gpa": 6.699, "electronic_dielectric_constant": 6.357, "hse06_gap_between_levels_at_gamma_ev": 1.969, "failures": [], "structure_from_the_learned_potential": {"cubic_cell_side_angstrom": 14.324, "positions_angstrom": {"As": [[10.689, 13.115, 14.319], [3.59, 6.975, 8.266], [6.421, 4.808, 5.409], [9.379, 14.309, 6.084], [3.645, 8.053, 1.806], [4.22, 4.549, 2.205], [4.289, 13.103, 4.129], [13.599, 2.526, 2.398], [3.346, 4.56, 11.426], [2.086, 4.04, 0.984], [8.547, 4.379, 8.171], [2.078, 13.283, 10.612], [11.693, 5.109, 12.522], [0.003, 13.299, 7.748], [4.962, 6.31, 0.542], [7.029, 0.709, 6.433], [7.246, 8.348, 7.399], [10.818, 3.197, 13.917], [13.92, 2.92, 10.938], [10.713, 1.445, 7.656], [8.586, 10.353, 13.458], [3.546, 6.416, 3.668], [9.458, 12.755, 2.154], [12.709, 13.104, 1.401], [3.874, 6.891, 10.74], [2.906, 5.638, 13.629], [11.079, 11.088, 11.095], [2.392, 12.751, 8.192], [11.009, 10.769, 13.563], [10.197, 13.407, 10.888], [8.791, 4.052, 5.726], [13.962, 4.23, 13.089], [11.344, 13.611, 8.713], [11.597, 3.614, 3.417], [8.177, 12.654, 9.548], [3.649, 0.384, 7.418], [6.862, 7.912, 3.308], [0.451, 8.212, 4.286], [11.782, 4.051, 10.274], [11.587, 11.839, 3.21], [2.546, 0.223, 5.242], [13.987, 13.654, 10.149], [13.067, 2.221, 14.294], [1.194, 5.834, 4.078], [9.607, 12.291, 7.553], [6.095, 4.385, 7.832]], "Se": [[3.83, 0.613, 0.88], [0.079, 11.932, 13.184], [10.212, 1.676, 2.855], [12.462, 13.587, 4.689], [11.72, 7.784, 8.491], [3.499, 2.304, 4.323], [5.688, 11.883, 7.727], [9.043, 2.409, 11.234], [0.037, 1.399, 7.495], [6.128, 3.073, 13.394], [8.474, 5.215, 1.585], [6.29, 6.736, 10.731], [3.08, 9.453, 13.099], [7.162, 14.087, 13.388], [3.692, 9.351, 8.596], [6.805, 1.479, 2.495], [14.217, 8.331, 13.936], [5.657, 1.082, 10.179], [0.684, 8.413, 6.682], [0.523, 5.73, 1.771], [2.319, 4.001, 8.219], [7.63, 11.454, 4.819], [8.369, 7.951, 13.477], [5.974, 10.889, 1.612], [13.217, 5.031, 6.991], [0.369, 6.567, 10.191], [11.582, 6.781, 1.163], [4.209, 9.754, 5.016], [2.426, 1.344, 10.692], [12.391, 7.75, 4.526], [9.074, 8.876, 2.722], [9.618, 6.31, 5.319], [0.337, 9.83, 10.401]], "Si": [[6.099, 10.092, 3.77], [6.083, 12.96, 5.737], [1.267, 4.487, 10.248], [8.859, 2.158, 8.941], [10.731, 4.633, 1.463], [7.038, 1.553, 11.927], [8.268, 10.814, 1.434], [9.375, 7.217, 1.033], [7.362, 0.433, 8.773], [5.98, 1.214, 0.382], [5.937, 6.638, 8.472], [12.79, 5.838, 9.102], [13.017, 7.285, 6.662], [2.067, 1.754, 8.47], [4.672, 0.844, 3.023], [2.046, 7.763, 0.056], [5.302, 9.726, 7.062], [0.909, 9.902, 12.609], [7.429, 6.981, 5.451], [12.255, 0.603, 2.814], [13.402, 11.622, 11.109]]}}, "structure_relaxed_by_dft": {"cubic_cell_side_angstrom": 14.389, "positions_angstrom": {"As": [[10.792, 13.366, 14.291], [3.41, 6.959, 8.149], [5.893, 4.562, 5.876], [9.482, 0.026, 6.051], [3.114, 8.41, 2.192], [4.312, 5.101, 2.676], [4.443, 13.16, 4.177], [13.663, 2.686, 2.395], [3.253, 4.815, 11.391], [2.592, 4.309, 0.989], [8.451, 4.202, 8.342], [2.223, 13.537, 10.872], [11.736, 5.071, 12.488], [0.1, 13.324, 8.026], [5.264, 7.226, 1.665], [7.112, 0.525, 6.556], [7.088, 8.219, 7.34], [10.886, 3.215, 13.979], [14.009, 2.921, 11.008], [10.731, 1.504, 7.705], [8.698, 10.659, 13.34], [3.028, 6.703, 4.01], [9.48, 12.992, 2.014], [12.794, 13.358, 1.359], [3.407, 7.163, 10.639], [3.655, 5.727, 13.684], [11.403, 11.063, 11.129], [2.574, 12.877, 8.515], [11.132, 10.967, 13.597], [10.377, 13.331, 10.822], [8.279, 3.686, 5.918], [14.027, 4.281, 13.136], [11.586, 13.773, 8.721], [11.652, 3.844, 3.334], [8.525, 12.411, 9.372], [3.768, 0.417, 7.605], [6.996, 7.757, 3.384], [14.217, 8.013, 4.042], [11.79, 3.832, 10.308], [11.615, 12.089, 3.138], [2.652, 0.041, 5.434], [14.15, 13.779, 10.411], [13.141, 2.277, 14.354], [0.798, 5.702, 3.943], [10.022, 12.343, 7.38], [5.974, 4.409, 8.372]], "Se": [[3.902, 0.497, 0.987], [0.22, 11.744, 13.418], [10.251, 1.885, 2.818], [12.48, 13.821, 4.651], [11.407, 7.508, 8.411], [3.296, 2.164, 4.393], [5.741, 11.812, 7.713], [9.12, 2.167, 11.381], [0.099, 1.329, 7.632], [6.004, 2.902, 13.303], [8.705, 5.574, 1.3], [5.83, 7.402, 10.856], [3.444, 9.615, 13.289], [7.326, 14.119, 13.767], [3.414, 9.374, 8.256], [6.715, 1.807, 2.58], [0.36, 8.022, 13.604], [5.815, 0.521, 10.367], [0.203, 8.274, 6.424], [0.622, 5.64, 1.546], [2.156, 4.056, 8.207], [7.826, 11.395, 4.804], [8.66, 8.25, 13.317], [6.157, 10.816, 1.593], [13.042, 4.802, 6.931], [0.062, 6.582, 10.036], [11.883, 6.906, 0.872], [4.325, 9.916, 4.881], [2.587, 1.54, 10.806], [11.898, 7.386, 4.451], [9.779, 9.351, 2.341], [9.138, 5.841, 5.238], [0.75, 10.06, 10.421]], "Si": [[6.309, 9.991, 3.729], [6.255, 12.855, 5.743], [1.149, 4.598, 10.268], [8.859, 1.986, 9.094], [10.901, 4.851, 1.306], [7.116, 1.3, 12.079], [8.469, 10.928, 1.309], [9.69, 7.596, 0.847], [7.516, 0.126, 8.861], [5.991, 1.236, 0.479], [5.743, 6.76, 8.664], [12.615, 5.63, 9.02], [12.669, 7.032, 6.561], [2.123, 1.808, 8.574], [4.693, 0.88, 3.126], [2.492, 7.718, 14.347], [5.235, 9.696, 6.972], [1.278, 9.871, 12.644], [7.004, 6.685, 5.513], [12.277, 0.785, 2.78], [13.71, 11.662, 11.287]]}}, "run_times": ["melt and quench on a learned NEP in LAMMPS, and an anneal on PET-MAD-S 1.6, 6 runs (100 atoms): 1,074 to 1,127 s each on 4 vCPUs (AMD EPYC).", "r²SCAN+rVV10 relaxation in VASP, 6 runs (100 atoms): 412 to 1,385 s each on 16 vCPUs (AMD EPYC, Intel Xeon).", "r²SCAN response to a field in VASP, 3 runs (100 atoms): 1,486 to 1,634 s each on 16 vCPUs (AMD EPYC).", "r²SCAN+rVV10 force constants in VASP, 3 runs (100 atoms): 482 to 1,455 s each on 16 vCPUs (AMD EPYC, Intel Xeon).", "r²SCAN+rVV10 elastic constants in VASP, 6 runs (100 atoms): 608 to 1,272 s each on 16 vCPUs (AMD EPYC, Intel Xeon).", "HSE06 levels in VASP, 4 runs (100 atoms): 117 to 219 s each on 16 vCPUs (AMD EPYC, Intel Xeon).", "r²SCAN optical spectrum in VASP, 4 runs (100 atoms): 376 to 679 s each on 16 vCPUs (AMD EPYC, Intel Xeon).", "r²SCAN response to a field in VASP, with no result: 5,799 s on 16 vCPUs (AMD EPYC)."]}